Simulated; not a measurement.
{"formula": "Ti3Cu4Si4", "space_group": "Immm", "property": "electric field gradients and quadrupole couplings", "method": {"name": "r²SCAN", "program": "dft", "known_error": "In our tests on 74 crystals, none a known magnet or with a U, 83 quadrupole couplings lay typically 10% from the measured ones, but small ones can be far off, and in four salts with nearly degenerate d orbitals Fe's Mössbauer splittings were mostly 1.6 to 3 times too large."}, "notes": ["The gradients are for atoms at rest. Vzz is the tensor's principal value of largest size. A coupling is the size of eQVzz/h, for the isotope's tabulated quadrupole moment Q (Stone, IAEA, INDC(NDS)-0833, 2021). A site's number counts its element's sites in the structure's order.", "The gradients are those of the magnetic state, whose order, uneven filling of the orbitals or slight distortion can give a site a gradient or an asymmetry that the structure's symmetry forbids. Where it makes a site's atoms differ, the largest is given. An NQR line leaves out the hyperfine field of that order, which would split it."], "caution": "Some of these results are doubtful; see the notes after them.", "structure": {"cell": {"a": 3.765, "b": 6.336, "c": 12.487}, "sites": [["Ti", "2a", 0, 0, 0], ["Ti", "4j", 0.5, 0, 0.3813], ["Cu", "8l", 0, 0.3044, 0.3269], ["Si", "4h", 0, 0.1915, 0.5], ["Si", "4i", 0, 0, 0.2174]], "relaxed_in": "r²SCAN", "starting_structure": "a calculated one from the Alexandria database"}, "values": {"sites": {"Ti1": {"Vzz_1e21_V_per_m2": 1.16, "asymmetry": 0.13, "isotope": "49Ti", "quadrupole_coupling_size_MHz": 6.91, "highest_NQR_line_MHz": 1.48}, "Ti2": {"Vzz_1e21_V_per_m2": -1.84, "asymmetry": 0.9, "isotope": "49Ti", "quadrupole_coupling_size_MHz": 11.0, "highest_NQR_line_MHz": 2.14}, "Cu": {"Vzz_1e21_V_per_m2": -1.68, "asymmetry": 0.13, "Vzz_axis": "at 51° to its shortest bond (to Si)", "isotope": "63Cu", "quadrupole_coupling_size_MHz": 8.92, "highest_NQR_line_MHz": 4.47}, "Si1": {"Vzz_1e21_V_per_m2": 1.97, "asymmetry": 0.43}, "Si2": {"Vzz_1e21_V_per_m2": 2.31, "asymmetry": 0.31}}}, "ground_state": {"method": "r²SCAN", "program": "dft", "energy_above_hull_meV_per_atom": 21, "magnetic_order": "ferromagnetic"}, "notes_on_the_results": {"notes": ["Among the atoms of Cu, Vzz lies along 2 different directions.", "By Löwdin's projections, Cu's d orbitals hold 9.67 electrons, and dxy + dx²−y² − (dxz + dyz)/2 − dz² is +0.02, with z along the axis of Vzz. These counts move charge from anions to cations, so they compare only between sites with like neighbours, and to about 0.03 electron. A positive imbalance makes Vzz more positive, but uneven p orbitals, which aren't counted, often outweigh it.", "At Ti1, Ti2, Si1 and Si2, a coarser mesh of k-points may change the gradient by up to a quarter, or by 0.04 × 10²¹ V/m² where it is small.", "Where the asymmetry is near 1, Vzz's sign and axis say little.", "The remaining notes are on the crystal's structure and ground state.", "DFT often gives a metal weak moments that the real one lacks, so this one's may not be real."]}, "run_times": {"this_property": ["r²SCAN single point with electric field gradients, 2 runs (11 atoms, spin-polarised): 19 s (648 k-points) and 44 s (1,280 k-points) on 16 vCPUs (AMD EPYC).", "r²SCAN single point (11 atoms, 648 k-points, spin-polarised): 38 s on 16 vCPUs (AMD EPYC).", "Together these used 27 vCPU-minutes."]}}